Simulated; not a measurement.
{"formula": "Nd2Tc2O7", "space_group": "Fd-3m", "property": "shifts of the vibrations at Γ with pressure", "method": {"name": "harmonic modes at Γ, from force constants by displacements in r²SCAN, in cells with 2% less and more volume, with the shape and atoms relaxed, in the same magnetic order", "program": "Our DFT code, with our own scripts for the modes and their slopes", "known_error": "We haven't tested a magnet's slopes against measurement, but in 14 insulators without moments, half of 62 measured slopes, all under 10 cm⁻¹ per GPa, were met within 0.4."}, "notes": ["A Grüneisen parameter is −d ln ν/d ln V, and a slope is that times the frequency over the bulk modulus, both at zero pressure and 0 K.", "Under 50 cm⁻¹ neither a Grüneisen parameter nor a slope counts as a value, since a small error in the forces can change them much.", "In our tests, two codes' Grüneisen parameters differed by up to 0.15 for lines above 170 cm⁻¹, and mostly by up to 0.4 for those from 90 to 150, and none under 90 was compared. For a line near 90 cm⁻¹ that pressure softens fast, they were −5.9 and −4.4.", "Polar modes are taken at their transverse frequencies.", "The magnetic order lowers the symmetry, and so splits some lines. Their means are given.", "Our tests of these vibrations against measurement had no crystal with a partly filled 4f shell in the core.", "The remaining notes are on the crystal's structure and ground state.", "Nd is calculated as trivalent, with its 4f electrons held in the core, so their moment and levels are left out. Its PAW file is pslibrary's, regenerated with an added f projector that was set by agreement with VASP.", "r²SCAN can choose the wrong magnetic order, or give one to a crystal that really has none."], "caution": "The crystal's structure or ground state is in some doubt; see the notes after the results.", "values": {"highest_mode_slope_cm-1_per_GPa": 4.9, "highest_mode_gruneisen_parameter": 1.37, "least_gruneisen_parameter_of_modes_from_50_cm-1": 0.21, "modes": [{"frequency_cm-1": 49, "symmetry": "T2u", "allowed_in": "neither Raman nor infrared", "gruneisen_parameter": null, "slope_cm-1_per_GPa": null, "kinetic_energy_and_motion": "Nd 99%"}, {"frequency_cm-1": 96, "symmetry": "Eu", "allowed_in": "neither Raman nor infrared", "gruneisen_parameter": 1.9, "slope_cm-1_per_GPa": 0.9, "kinetic_energy_and_motion": "Nd 87%"}, {"frequency_cm-1": 111, "symmetry": "T1u", "allowed_in": "infrared", "gruneisen_parameter": 2.9, "slope_cm-1_per_GPa": 1.6, "kinetic_energy_and_motion": "Tc 45%, Nd 44%"}, {"frequency_cm-1": 140, "symmetry": "T1u", "allowed_in": "infrared", "gruneisen_parameter": 0.6, "slope_cm-1_per_GPa": 0.4, "kinetic_energy_and_motion": "Nd 88%"}, {"frequency_cm-1": 178, "symmetry": "T2u", "allowed_in": "neither Raman nor infrared", "gruneisen_parameter": 1.28, "slope_cm-1_per_GPa": 1.2, "kinetic_energy_and_motion": "Tc 89%"}, {"frequency_cm-1": 205, "symmetry": "Eu", "allowed_in": "neither Raman nor infrared", "gruneisen_parameter": 1.33, "slope_cm-1_per_GPa": 1.4, "kinetic_energy_and_motion": "O 48%, Tc 42%"}, {"frequency_cm-1": 232, "symmetry": "T1u", "allowed_in": "infrared", "gruneisen_parameter": 1.08, "slope_cm-1_per_GPa": 1.3, "kinetic_energy_and_motion": "Tc 64%, O 31%"}, {"frequency_cm-1": 257, "symmetry": "T1g", "allowed_in": "neither Raman nor infrared", "gruneisen_parameter": 1.5, "slope_cm-1_per_GPa": 2.0, "kinetic_energy_and_motion": "O 100%"}, {"frequency_cm-1": 259, "symmetry": "A2u", "allowed_in": "neither Raman nor infrared", "gruneisen_parameter": 2.44, "slope_cm-1_per_GPa": 3.2, "kinetic_energy_and_motion": "Nd 43%, Tc 40%, O 17%"}, {"frequency_cm-1": 295, "symmetry": "A2u", "allowed_in": "neither Raman nor infrared", "gruneisen_parameter": 0.86, "slope_cm-1_per_GPa": 1.3, "kinetic_energy_and_motion": "Tc 52%, Nd 48%"}, {"frequency_cm-1": 304, "symmetry": "T1u", "allowed_in": "infrared", "gruneisen_parameter": 0.82, "slope_cm-1_per_GPa": 1.3, "kinetic_energy_and_motion": "O 97%"}, {"frequency_cm-1": 305, "symmetry": "T2g", "allowed_in": "Raman", "gruneisen_parameter": 1.63, "slope_cm-1_per_GPa": 2.5, "kinetic_energy_and_motion": "O 100%"}, {"frequency_cm-1": 316, "symmetry": "T2u", "allowed_in": "neither Raman nor infrared", "gruneisen_parameter": 1.27, "slope_cm-1_per_GPa": 2.0, "kinetic_energy_and_motion": "O 92%"}, {"frequency_cm-1": 340, "symmetry": "Eg", "allowed_in": "Raman", "gruneisen_parameter": 1.72, "slope_cm-1_per_GPa": 3.0, "kinetic_energy_and_motion": "O 100%"}, {"frequency_cm-1": 375, "symmetry": "A2u", "allowed_in": "neither Raman nor infrared", "gruneisen_parameter": 0.21, "slope_cm-1_per_GPa": 0.4, "kinetic_energy_and_motion": "O 83%"}, {"frequency_cm-1": 380, "symmetry": "T1u", "allowed_in": "infrared", "gruneisen_parameter": 1.72, "slope_cm-1_per_GPa": 3.3, "kinetic_energy_and_motion": "O 55%, Tc 38%; stretches Tc–O"}, {"frequency_cm-1": 408, "symmetry": "Eu", "allowed_in": "neither Raman nor infrared", "gruneisen_parameter": 1.24, "slope_cm-1_per_GPa": 2.6, "kinetic_energy_and_motion": "O 51%, Tc 47%; stretches Tc–O"}, {"frequency_cm-1": 416, "symmetry": "T2g", "allowed_in": "Raman", "gruneisen_parameter": 1.29, "slope_cm-1_per_GPa": 2.7, "kinetic_energy_and_motion": "O 100%"}, {"frequency_cm-1": 435, "symmetry": "T1u", "allowed_in": "infrared", "gruneisen_parameter": 1.91, "slope_cm-1_per_GPa": 4.2, "kinetic_energy_and_motion": "O 89%"}, {"frequency_cm-1": 479, "symmetry": "A1g", "allowed_in": "Raman", "gruneisen_parameter": 1.1, "slope_cm-1_per_GPa": 2.7, "kinetic_energy_and_motion": "O 100%"}, {"frequency_cm-1": 496, "symmetry": "T1u", "allowed_in": "infrared", "gruneisen_parameter": 1.94, "slope_cm-1_per_GPa": 4.9, "kinetic_energy_and_motion": "O 90%; stretches Tc–O"}, {"frequency_cm-1": 551, "symmetry": "T2u", "allowed_in": "neither Raman nor infrared", "gruneisen_parameter": 2.06, "slope_cm-1_per_GPa": 5.8, "kinetic_energy_and_motion": "O 97%; stretches Tc–O"}, {"frequency_cm-1": 572, "symmetry": "T2g", "allowed_in": "Raman", "gruneisen_parameter": 1.31, "slope_cm-1_per_GPa": 3.8, "kinetic_energy_and_motion": "O 100%"}, {"frequency_cm-1": 595, "symmetry": "T1g", "allowed_in": "neither Raman nor infrared", "gruneisen_parameter": 1.77, "slope_cm-1_per_GPa": 5.3, "kinetic_energy_and_motion": "O 100%; stretches Tc–O"}, {"frequency_cm-1": 706, "symmetry": "T2g", "allowed_in": "Raman", "gruneisen_parameter": 1.37, "slope_cm-1_per_GPa": 4.9, "kinetic_energy_and_motion": "O 100%; stretches Tc–O"}], "bulk_modulus_GPa": 197}, "structure": {"origin_choice": 2, "cell": {"a": 10.449}, "sites": [["Nd", "16c", 0, 0, 0], ["Tc", "16d", 0.5, 0.5, 0.5], ["O", "8a", 0.125, 0.125, 0.125], ["O", "48f", 0.42, 0.125, 0.125]], "relaxed_in": "r²SCAN", "starting_structure": "a calculated one from the Materials Project"}, "ground_state": {"method": "r²SCAN", "program": "our DFT code", "energy_above_hull_meV_per_atom": 0, "magnetic_order_without_4f_moments": "antiferromagnetic"}, "notes_on_the_results": {"notes": ["A separate calculation of its harmonic spectrum, by frozen waves, found no imaginary mode at its own wavevectors.", "The remaining notes are on the crystal's structure and ground state.", "In its magnetic order, a distortion shifts atoms by up to 0.03 Å, which is averaged out in the structure that is given.", "Without a U, the gap in r²SCAN of a compound with moments on an open d shell can be several times too narrow."]}, "run_times": {"this_property": ["Our DFT code, r²SCAN relaxation in a fixed cell, 5 runs (44 atoms, 64 k-points, spin-polarised): from 32 s (1 step) to 74 s (5 steps) on 16 vCPUs (AMD EPYC), summing to 4.6 min.", "Our DFT code, r²SCAN finite-difference Γ-point phonons with their ground state, 3 runs (44 atoms, 36 k-points, spin-polarised): 24 to 43 min each on 16 vCPUs, summing to 1.7 h.", "Together these used 29 vCPU-hours."]}}